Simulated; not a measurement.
{"formula": "PF5", "space_group": "I4/m", "property": "infrared spectrum", "method": {"name": "r²SCAN+rVV10, from the harmonic vibrations at Γ and the Born charges, with the response to a field in r²SCAN", "program": "dft", "known_error": "In our tests of r²SCAN on 200 measured infrared and Raman lines of 41 crystals, half of the frequencies were within 1.6% and nine in ten within 7%, soft ones worst, but no intensity was compared with a measurement."}, "notes": ["Only a few kinds of bond are examined in naming a mode's motion, so it may also stretch others.", "The lines are at their harmonic, transverse frequencies, and a negative one is imaginary. Stability away from Γ wasn't calculated. Intensities are areas, averaged over directions and for a mole of the formula as it's written. A relative one has the largest as 100, and is null where symmetry forbids the line. Brackets give the direction of the field that is absorbed. Only the main shares of the kinetic energy are given.", "The remaining notes are on the crystal's structure and ground state.", "The gap of a halide in r²SCAN+rVV10 is typically 25 to 35% too narrow, by our tests."], "caution": "Some of these results are doubtful; see the notes after them.", "structure": {"cell": {"a": 6.125, "c": 3.584}, "sites": [["P", "2a", 0, 0, 0], ["F", "2b", 0, 0, 0.5], ["F", "8h", 0.0617, 0.2473, 0]], "relaxed_in": "r²SCAN+rVV10", "starting_structure": "a guess, made by putting other elements into another crystal's structure, and relaxing or resizing it with learned potentials"}, "values": {"infrared_active_lines": 5, "strongest_line_cm-1": null, "as_calculated_for_the_unstable_structure": {"strongest_line_cm-1": null, "its_intensity_km_per_mol": null, "total_intensity_km_per_mol": 2546, "highest_polar_longitudinal_frequency_cm-1": 1058, "lines": [{"frequency_cm-1": -400, "symmetry": "Au (∥ c)", "relative_intensity": 100, "raman_active": false, "kinetic_energy": "P 67%, F 33%", "motion": "stretches P–F"}, {"frequency_cm-1": 100, "symmetry": "Ag", "relative_intensity": null, "raman_active": true, "kinetic_energy": "F 100%"}, {"frequency_cm-1": 229, "symmetry": "Bu", "relative_intensity": null, "raman_active": false, "kinetic_energy": "F 100%"}, {"frequency_cm-1": 289, "symmetry": "Eu (⊥ c)", "relative_intensity": 0, "raman_active": false, "kinetic_energy": "F 99%"}, {"frequency_cm-1": 299, "symmetry": "Eg", "relative_intensity": null, "raman_active": true, "kinetic_energy": "F 100%"}, {"frequency_cm-1": 524, "symmetry": "Eu (⊥ c)", "relative_intensity": 12, "raman_active": false, "kinetic_energy": "F 79%, P 21%"}, {"frequency_cm-1": 541, "symmetry": "Bg", "relative_intensity": null, "raman_active": true, "kinetic_energy": "F 100%"}, {"frequency_cm-1": 592, "symmetry": "Au (∥ c)", "relative_intensity": 0, "raman_active": false, "kinetic_energy": "F 91%"}, {"frequency_cm-1": 644, "symmetry": "Bg", "relative_intensity": null, "raman_active": true, "kinetic_energy": "F 100%", "motion": "stretches P–F"}, {"frequency_cm-1": 777, "symmetry": "Ag", "relative_intensity": null, "raman_active": true, "kinetic_energy": "F 100%", "motion": "stretches P–F"}, {"frequency_cm-1": 959, "symmetry": "Eu (⊥ c)", "relative_intensity": 70, "raman_active": false, "kinetic_energy": "P 54%, F 46%", "motion": "stretches P–F"}]}}, "ground_state": {"method": "r²SCAN+rVV10", "program": "dft", "energy_above_hull_meV_per_atom": 131, "magnetic_order": "none"}, "notes_on_the_results": {"notes": ["By symmetry, the optical modes are 2Ag + 2Bg + Eg, seen in Raman spectra alone; 2Au + 3Eu, seen in infrared spectra alone; and Bu, seen in neither.", "The mode at 400i cm⁻¹ would give the strongest line if its frequency were real. No line or strength counts as a value, since the structure is unstable.", "The Born charges, as means over directions and each element's atoms, are 4.22 for P and −0.84 for F. A line's dipole needn't follow from the mean Born charges, since their principal values run from 3.65 to 5.38 for P and from −2.82 to −0.45 for F.", "An imaginary frequency means that in r²SCAN+rVV10 the crystal would distort along that vibration. Moving the atoms along the vibration at 400i cm⁻¹ would lower the space group to I4.", "The remaining notes are on the crystal's structure and ground state.", "The crystal lies 131 meV per atom above another structure of this formula, one from the Materials Project in space group P6_3/mmc, made of separate PF₅ molecules."]}, "run_times": {"this_property": ["r²SCAN+rVV10 finite-difference Γ-point phonons with their ground state (6 atoms, 160 k-points): 7 s on 16 vCPUs (AMD EPYC).", "r²SCAN DFPT permittivity and Born charges with their ground state (6 atoms, 160 k-points, further k-points of its own for the field's response): 7 s on 4 vCPUs (AMD EPYC).", "Together these used 2.3 vCPU-minutes."]}}